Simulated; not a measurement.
{"formula": "Ba10Ag4Au", "space_group": "R-3m", "property": "electric field gradients and quadrupole couplings", "method": {"name": "r²SCAN", "program": "dft", "known_error": "These runs use the DFT code's usual PAW data, as the ground state did."}, "notes": ["The gradients are for atoms at rest. Vzz is the tensor's principal value of largest size. A coupling is the size of eQVzz/h, for the isotope's tabulated quadrupole moment Q (Stone, IAEA, INDC(NDS)-0833, 2021). A site's number counts its element's sites in the structure's order.", "Spin–orbit coupling is left out, which can move the gradients at and beside Au. In our tests it moved some heavy elements' by next to nothing, and Bi's in Bi₂Se₃ by over half.", "The gradients are those of the magnetic state, whose order, uneven filling of the orbitals or slight distortion can give a site a gradient or an asymmetry that the structure's symmetry forbids. Where it makes a site's atoms differ, the largest is given. An NQR line leaves out the hyperfine field of that order, which would split it."], "caution": "The crystal's structure or ground state is in some doubt; see the notes after the results.", "values": {"sites": {"Ba1": {"Vzz_1e21_V_per_m2": -0.8, "asymmetry": 0.0, "isotope": "137Ba", "quadrupole_coupling_size_MHz": 4.58, "highest_NQR_line_MHz": 2.29}, "Ba2": {"Vzz_1e21_V_per_m2": 0.2, "asymmetry": 0.0, "isotope": "137Ba", "quadrupole_coupling_size_MHz": 1.14, "highest_NQR_line_MHz": 0.571}, "Ba3": {"Vzz_1e21_V_per_m2": 0.12, "asymmetry": 0.0, "isotope": "137Ba", "quadrupole_coupling_size_MHz": 0.674, "highest_NQR_line_MHz": 0.337}, "Ba4": {"Vzz_1e21_V_per_m2": 0.54, "asymmetry": 0.0, "isotope": "137Ba", "quadrupole_coupling_size_MHz": 3.06, "highest_NQR_line_MHz": 1.53}, "Ba5": {"Vzz_1e21_V_per_m2": 0.56, "asymmetry": 0.0, "isotope": "137Ba", "quadrupole_coupling_size_MHz": 3.22, "highest_NQR_line_MHz": 1.61}, "Ag1": {"Vzz_1e21_V_per_m2": -1.34, "asymmetry": 0.0}, "Ag2": {"Vzz_1e21_V_per_m2": -1.09, "asymmetry": 0.0}, "Au": {"Vzz_1e21_V_per_m2": 6.57, "asymmetry": 0.0, "Vzz_axis": "along c (towards a neighbouring Ba)", "isotope": "197Au", "quadrupole_coupling_size_MHz": 86.9, "highest_NQR_line_MHz": 43.4}}}, "structure": {"cell": {"a": 5.705, "c": 70.502}, "sites": [["Ba", "6c", 0, 0, 0.0478], ["Ba", "6c", 0, 0, 0.1499], ["Ba", "6c", 0, 0, 0.251], ["Ba", "6c", 0, 0, 0.3485], ["Ba", "6c", 0, 0, 0.4494], ["Ag", "6c", 0, 0, 0.2004], ["Ag", "6c", 0, 0, 0.3987], ["Au", "3a", 0, 0, 0]], "relaxed_in": "r²SCAN", "starting_structure": "a calculated one from the Alexandria database"}, "ground_state": {"method": "r²SCAN", "program": "dft", "energy_above_hull_meV_per_atom": null, "magnetic_order": "ferromagnetic"}, "notes_on_the_results": {"notes": ["The gradient at Au is less sure than the known error says. Those of linear gold(I) were 11 to 38% too small, and those of square-planar gold(III) up to 1.9 mm/s off, most of all where the measured one is near zero.", "At Ba1, Ba2, Ba3, Ba4, Ba5, Ag1 and Ag2, a coarser mesh of k-points may change the gradient by up to a quarter, or by 0.04 × 10²¹ V/m² where it is small.", "The remaining notes are on the crystal's structure and ground state.", "DFT often gives a metal weak moments that the real one lacks, so this one's may not be real.", "We don't give the energy above the hull, which is in doubt."]}, "run_times": {"this_property": ["r²SCAN single point with electric field gradients (15 atoms, 361 k-points, spin-polarised): 6.5 min on 16 vCPUs (Intel Xeon).", "r²SCAN single point with electric field gradients on a coarser k-mesh as a check (15 atoms, 169 k-points, spin-polarised): 9.2 min on 4 vCPUs (Intel Xeon).", "Together these used 2.3 vCPU-hours."]}}